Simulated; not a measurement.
{"formula": "CaTe", "space_group": "Fm-3m", "property": "an insulator's gap by self-consistent GW, with excitons in the screening", "method": {"name": "QSGW with the vertex, starting from the crystal as relaxed in r²SCAN+rVV10", "program": "VASP 6.6.1; our DFT code", "as_run": ["QSGW with the vertex, by VASP on top of our DFT code's G₀W₀, on the structure that r²SCAN+rVV10 relaxed in our DFT code, without spin–orbit coupling or phonons. Starting from HSE06, the levels and orbitals are iterated in both G and the screening, first plainly and then with the attraction between electrons and holes in the screening."], "by_quantity": ["band gap, least direct gap: QSGW with the vertex"], "in_general": "Quasiparticle self-consistent GW, with a vertex that adds the attraction between electrons and holes to its screening, and so removes most of plain QSGW's excess. A like method missed measured gaps by 0.3 eV on average over 101 crystals (Großmann and colleagues, 2025). Spin–orbit coupling and phonons, which both narrow gaps, are left out. Our DFT code calculates the first step and VASP the further cycles. Our own scripts extrapolate the first step in plane waves and k-points, add the cycles' change, corrected for their coarse mesh, and interpolate onto denser bands."}, "notes": ["QSGW with the vertex, by VASP on top of our DFT code's G₀W₀, on the structure that r²SCAN+rVV10 relaxed in our DFT code, without spin–orbit coupling or phonons. Starting from HSE06, the levels and orbitals are iterated in both G and the screening, first plainly and then with the attraction between electrons and holes in the screening.", "The attraction between electrons and holes makes the electrons screen more strongly, and that is what narrows the gap.", "Spin–orbit coupling on Te can narrow the gap by tenths of an eV or more where its p or d states form a band edge, above all a degenerate one."], "caution": "Some of these results are doubtful; see the notes after them.", "structure": {"cell": {"a": 6.348}, "sites": [["Ca", "4a", 0, 0, 0], ["Te", "4b", 0.5, 0.5, 0.5]], "relaxed_in": "r²SCAN+rVV10", "starting_structure": "a measured one from the Crystallography Open Database"}, "values": {"band_gap_by_QSGW_with_the_vertex_in_eV": 3.11, "least_direct_gap_by_QSGW_with_the_vertex_in_eV": 4.07}, "notes_on_the_results": {"notes": ["Band gap by QSGW with the vertex: 3.11 eV, indirect, from Γ to X. The least direct gap is 4.07 eV, at Γ.", "Between the two edge states HSE06 gives a gap of 2.29 eV, one step of GW from it gives 3.21, QSGW gives 3.48 and QSGW with the vertex gives 3.11."], "on_the_method": {"caveats": ["The vertex's step is from 16 k-points, with 7 filled bands and 82 empty ones. The numerical error is about ±0.14 eV, its largest part from interpolating between the mesh's k-points."], "uncertainty_of_the_calculation": {"band gap": "0.14 eV"}}}, "run_times": {"this_calculation": ["Our DFT code, G₀W₀@HSE06 quasiparticle energies with their ground state, 2 runs (2 atoms, 158 bands, 100 eV screening cutoff): 20 s (4×4×4 k-mesh) and 34 s (128 k-points) on 4 vCPUs (AMD EPYC).", "Our DFT code, G₀W₀@r²SCAN quasiparticle energies with their ground state, 4 runs (2 atoms, 2×2×2 k-mesh): from 4 s (158 bands, 100 eV screening cutoff) to 3.7 min (2,147 bands, 600 eV screening cutoff) on 4 vCPUs (AMD EPYC), summing to 5.4 min.", "Our DFT code, r²SCAN+rVV10 single point with band energies, 2 runs (2 atoms, 5×5×5 k-mesh): 2 s (bands at 9 k-points) and 5 s (bands at 3 k-points) on 4 vCPUs (AMD EPYC)."]}}